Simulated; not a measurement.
{"title": "A matched pair for the selective deposition of Mo: MoOCl₄, with no inhibitor, on Mo(110) and on chlorinated cristobalite", "precursor": "MoOCl₄ [tetrachlorooxomolybdenum]", "co-reactant": "H₂ [hydrogen]", "series": ["Selective deposition: each precursor, with no inhibitor, on two surfaces. The first is bare Mo(110), and the second is α-cristobalite SiO₂(101) with 4.9 Cl per nm²", "Selective deposition: MoOCl₄ [tetrachlorooxomolybdenum], with no inhibitor, on two surfaces. The first is bare Mo(110), and the second is each member in turn"], "method": "Plane-wave PAW DFT, on periodic slabs. Learned potentials quenched any glass and proposed the poses and paths, and r²SCAN+rVV10 refined the lowest, so it gives the structures, bond lengths and charges. The other functionals' energies are single points on those structures, with hybrids only where the slab has a gap. A lower pose or path may exist, and only a few sorts of first reaction were searched.", "known_errors": "Such calculations failed our test of whether they predict a measured selectivity. A kinetic rule, which we fixed beforehand, turned their energies into a call of growth on one surface, on the other, or with no selectivity. It was right for 22 of 50 published cases (44%), where always saying “no selectivity” is right for 25. Of the 25 selective cases it got 6 and had 3 backwards, and it called 9 of the other 25 selective. Where all the functionals agreed it was right for 19 of 38. On 24 further cases it got 11, as does that same guess. This tests the slabs, the energies and that rule together, and says nothing of any one energy's accuracy. The simpler comparisons of rates that are given here weren't tested themselves, and neither they nor the methods' agreement should be read as a forecast of whether or where a film grows. Each surface is one small, ideal patch, which is taken to stay as it is. A rate is that of the most reactive site that was found, however scarce, so a face with few such sites can seem as reactive as one with many. Steps, grain boundaries, dirt, later reactions, the precursor's decomposition in the gas and the growth of nuclei are left out, so a ratio of first steps' rates isn't a film's selectivity. This method's transition states missed our check against measurements: r²SCAN+rVV10 put 18 of 19, mostly of small molecules on silicon and metals, lower against the gas than experiments do, and was off by 0.38 eV on average (76% of their mean size, or 3.7 decades in a rate at 250 °C), and rev-vdW-DF2 by 0.30 eV (59%). A second check judged r²SCAN+rVV10's mean errors by pass marks that we fixed beforehand. Its measurements are mostly of small molecules, and its desorptions mostly of weakly bound ones, near 200 K. The 55 free-energy barriers to desorption from metals were 22% off, mostly too high, which passes, but is no better than guessing one value for all (rev-vdW-DF2 was 30% off, mostly too low, and misses). Without Au and Ag r²SCAN+rVV10's error is 32%, which would miss. The 31 on bare oxides and graphite were 18% off, which passes (rev-vdW-DF2 was 29% off, and misses). The 20 prefactors of desorption were 1.5 decades off, mostly too high, which only just passes, but is no better than guessing one value for all. The 16 free-energy barriers to a first reaction on metals were 26% off, mostly too low, which misses (rev-vdW-DF2 was 26% off, mostly too low, and misses). The 14 free-energy barriers to a layer's decomposition on metals were 51% off, mostly too high, which misses, and is no better than guessing one value for all (rev-vdW-DF2 was 50% off, and misses). The worst was four times too high, in a perfect layer that left its fragments no free site, and 3 more layers gave no value. The 10 chances that a precursor reacts at a collision were 4.2 decades off, too high in 8, which misses, and is no better than guessing one value for all (rev-vdW-DF2 was 4.0 decades off, too high in 8, and misses). About half of those references are our estimates from the dose that saturates a face, whereas the calculation is for its best site. The 12 chances that H₂ or CH₄ reacts at a collision with a metal were 1.6 decades off, too high in 12, which passes (rev-vdW-DF2 was 1.0 decades off, too high in 10, and passes). The 43 full layers' densities were 27% off, which misses. On metals the outcome was right for 42 of 43 molecules that react on heating, and 18 of 27 that leave whole, which misses. Another 5 of its slowest cases hadn't ended. No rate was checked for a precursor of Mo, Ru or Hf, on a native oxide, or for any precursor on a layer.", "definitions": "Energies are electronic ones, in eV, with no zero-point term. A binding energy, a top and a reaction energy count from the surface and the molecule apart, and are negative where they lie lower. A reaction's top is its highest saddle, or what stands in for one, and its products may lie higher still. Its barrier is that top above the whole molecule's bound state, as it's given. No barrier was searched between that state and the gas or a path's start, so the desorption barrier is taken as the binding's size. A reaction's values are those of the site where its path was followed, and its product may lie lower at another. A table of the fastest reaction's rates takes each method's own fastest at each temperature. A star marks what is bound to the surface, and ·H a molecule or ligand that has taken up a hydrogen.", "rates": {"about": "Rates are by transition-state theory, from each named method's energies on r²SCAN+rVV10's structures, with a value for each temperature. The spread is the range of the methods' logarithms. rev-vdW-DF2 and optB88-vdW are close kin, so their agreement shows little. Gases are ideal, with their translation, rigid rotation, symmetry number and spin. Calculated vibrations are r²SCAN+rVV10's harmonic ones, of the whole molecule and of the surface's light atoms that it engages. A small imaginary one counts as real, and any under 50 cm⁻¹ is raised to that. Estimated vibrations come from a rule of ours, which turns a gas's rigid motions into soft vibrations and is fitted to calculated ones, so their prefactors are only typical ones. On 919 calculated states, most of them outside that fit, it misses the free energy's thermal part by 12% on average (about 13-fold in a rate at 280 °C), and by far more with bulky ligands, so it's shifted to match a like calculated state where there is one. Every site is taken to cover 0.2 nm², to match the calculated one, to ignore its neighbours and to trap each molecule that strikes it while it's empty. Desorption follows from that by detailed balance. “At once” marks a constant over kT/h, about 10¹³ s⁻¹, where this theory fails and no spread is given. A reaction's rate is how fast an unreacted site is converted for good, if that were its only reaction. A product can fall back until its by-product leaves, or until a further step uses it up, which is assumed to take a second. Only the time that a site spends unreacted is counted, so a rate can exceed that step's. An H atom that splits off an arriving molecule on a metal is assumed not to return. The rate includes the wait for a molecule, so it can't exceed the collisions, and methods that all reach that limit may still differ on the barrier. Tunnelling, other conformers and a weakly bound molecule's free gliding are left out, so the spread isn't the whole error. These are single steps on an ideal face, and not rates of growth.", "celsius": [250, 400, 550], "pressures_Pa": {"precursor": 10, "co-reactant": 100}}, "surfaces": {"Mo(110)": {"is": "bare Mo(110)", "work_function_eV": {"r²SCAN+rVV10": 4.74}}, "chlorinated cristobalite": {"is": "α-cristobalite SiO₂(101) with 4.9 Cl per nm²", "slab's_band_edges_from_the_vacuum_eV": {"r²SCAN+rVV10": {"highest_filled": -8.57, "lowest_empty": -1.79}, "HSE06-D3(BJ)": {"highest_filled": -9.26, "lowest_empty": -1.52}}}}, "precursor_on_the_clean_surfaces": {"Mo(110)": {"cell": "1.12 nm², 64 atoms before the gas, 3×3 k-points and 540 eV", "doubts": ["Some of these results are doubtful; see the notes after them."], "whole_molecule": "No adsorbed state in which it stays whole is given.", "fastest_reaction_by_r²SCAN+rVV10_at_400_C": {"equation": "MoOCl₄ → MoOCl₃* + Cl*", "doubts": ["Some of these results are doubtful; see the notes after them."], "sort": "scission of its Mo–Cl bond", "bader_charge_of_the_gas's_atoms_at_its_end_e": -2.13, "reaction_energy_eV": {"r²SCAN+rVV10": -7.1, "rev-vdW-DF2": -6.48, "optB88-vdW": -6.42, "spread": "0.68 eV (10%)"}, "vibrations": "calculated", "notes_on_the_results": {"doubts": ["No barrier was found on the path to its product, so its rate is an upper limit."]}}, "log10_rate_of_the_fastest_reaction_per_site_per_second": {"r²SCAN+rVV10": [4.2, 4.1, 4.1], "rev-vdW-DF2": [4.2, 4.1, 4.1], "optB88-vdW": [4.2, 4.1, 4.1], "spread": [0.0, 0.0, 0.0]}, "other_reactions": [{"equation": "MoOCl₄ → MoCl₄* + O*", "doubts": ["Some of these results are doubtful; see the notes after them."], "r²SCAN+rVV10": {"reaction_energy_eV": -8.04}, "notes_on_the_results": {"doubts": ["Its saddle is DFT's version of a proposed path's top, and wasn't joined to the reactants and the product, so a higher one may lie on the way.", "Its reaction energy is that of a lower form of the product, to which no way was calculated."]}}], "notes_on_the_results": {"doubts": ["No bound state of the whole molecule was found.", "The search for poses also met a reacted state (MoOCl₄ → MoOCl* + Cl* + Cl* + Cl*) at about -8.4 eV in r²SCAN+rVV10, below the bound molecule and every product on the surface that is given. No path to it is given, so the molecule may be held more firmly than these values and rates suggest."]}}, "chlorinated cristobalite": {"cell": "1.63 nm², 104 atoms before the gas, 1×1 k-points and 540 eV", "doubts": ["Some of these results are doubtful; see the notes after them."], "whole_molecule": {"held_by": "no bond or hydrogen bond, going by distances", "shortest_distances_Å": {"its Mo to the face's Cl": 3.31}, "bader_charge_of_the_bound_molecule_e": -0.02, "binding_energy_eV": {"r²SCAN+rVV10": -0.49, "rev-vdW-DF2": -0.4, "optB88-vdW": -0.6, "HSE06-D3(BJ)": -0.6, "ωB97M-V": -0.54, "spread": "0.20 eV (41%)"}, "vibrations": "calculated", "desorption": {"log10_rate_constant_per_second": {"r²SCAN+rVV10": ["at once", "at once", "at once"], "rev-vdW-DF2": ["at once", "at once", "at once"], "optB88-vdW": [12.1, 13.1, "at once"], "HSE06-D3(BJ)": [12.1, 13.1, "at once"], "ωB97M-V": [12.6, "at once", "at once"]}}}, "fastest_reaction_by_r²SCAN+rVV10_at_400_C": {"equation": "MoOCl₄ → MoOCl₄(Cl)*, with what it took from the face in brackets", "doubts": ["Some of these results are doubtful; see the notes after them."], "sort": "a reaction in which the face's Si–Cl bond parts", "lengths_at_its_top_Å": {"Si–Cl, parting": 2.21, "O–Si, forming": 1.99}, "bader_charge_of_the_gas's_atoms_at_its_end_e": -0.44, "barrier_eV": {"r²SCAN+rVV10": 1.41, "rev-vdW-DF2": 1.32, "optB88-vdW": 1.35, "HSE06-D3(BJ)": 1.51, "ωB97M-V": 1.69, "spread": "0.37 eV (26%)"}, "reaction_energy_eV": {"r²SCAN+rVV10": -0.19, "rev-vdW-DF2": -0.15, "optB88-vdW": -0.39, "HSE06-D3(BJ)": -0.11, "ωB97M-V": 0.26, "spread": "0.65 eV (342%)"}, "vibrations": "calculated", "log10_prefactor_per_second_at_400_C": 11.4, "notes_on_the_results": {"doubts": ["By r²SCAN+rVV10 at 400 °C its product mostly falls back, so its rate rests on the assumed further step, and would be higher if that is quicker."]}}, "log10_rate_of_the_fastest_reaction_per_site_per_second": {"r²SCAN+rVV10": [-12.7, -12.9, -13.0], "rev-vdW-DF2": [-13.1, -13.2, -13.2], "optB88-vdW": [-10.8, -11.4, -11.8], "HSE06-D3(BJ)": [-13.5, -13.5, -13.5], "ωB97M-V": [-17.0, -16.3, -15.7], "spread": [6.2, 4.9, 3.9]}, "other_reactions": [{"equation": "Cl* + MoOCl₄ → MoOCl₅*, bound by one of its O in the place of that Cl", "r²SCAN+rVV10": {"reaction_energy_eV": -0.19}, "notes_on_the_results": {"doubts": ["At 400 °C its product mostly falls back."]}}, {"equation": "MoOCl₄ → MoOCl₄*, with its Mo=O added across a bond of the face's Si, which opens", "r²SCAN+rVV10": {"reaction_energy_eV": 1.5}, "notes_on_the_results": {"doubts": ["At 400 °C its product mostly falls back."]}}, {"equation": "MoOCl₄ → MoOCl₃* + Cl*, opening one of the face's Si–O bonds", "r²SCAN+rVV10": {"reaction_energy_eV": 1.45}, "notes_on_the_results": {"doubts": ["At 400 °C its product mostly falls back.", "A path with a saddle 0.33 eV lower was passed over, for its poorer product or its other stages."]}}], "notes_on_the_results": {"doubts": ["D3's coefficients for Mo switch near these structures, by a step of about 0.08 eV for each such atom, so HSE06-D3(BJ)'s values are less sure."]}}}, "co_reactant_on_the_clean_surface": {"Mo(110)": {"cell": "1.12 nm², 64 atoms before the gas, 3×3 k-points and 510 eV", "whole_molecule": {"held_by": "2 bonds between its H and the face's Mo", "shortest_distances_Å": {"its H to the face's Mo": 1.88}, "its_most_stretched_bond": "H–H, by 17%", "bader_charge_of_the_bound_molecule_e": -0.17, "binding_energy_eV": {"r²SCAN+rVV10": -0.5, "rev-vdW-DF2": -0.4, "optB88-vdW": -0.35, "spread": "0.15 eV (30%)"}, "vibrations": "calculated", "desorption": {"log10_prefactor_per_second_at_400_C": 14.4, "log10_rate_constant_per_second": {"r²SCAN+rVV10": [10.2, 11.2, 11.7], "rev-vdW-DF2": [11.1, 11.9, 12.3], "optB88-vdW": [11.6, 12.3, 12.6], "spread": [1.4, 1.1, 0.9]}}}, "fastest_reaction_by_r²SCAN+rVV10_at_400_C": {"equation": "H₂ → H* + H*", "doubts": ["Some of these results are doubtful; see the notes after them."], "sort": "scission of its H–H bond", "lengths_at_its_top_Å": {"H–H, parting": 1.06}, "bader_charge_of_the_gas's_atoms_at_its_end_e": -0.98, "barrier_eV": {"r²SCAN+rVV10": 0.05, "rev-vdW-DF2": 0.07, "optB88-vdW": 0.08, "spread": "0.03 eV"}, "top_eV": {"r²SCAN+rVV10": -0.45, "rev-vdW-DF2": -0.34, "optB88-vdW": -0.27, "spread": "0.18 eV (40%)"}, "reaction_energy_eV": {"r²SCAN+rVV10": -1.62, "rev-vdW-DF2": -1.41, "optB88-vdW": -1.33, "spread": "0.29 eV (18%)"}, "vibrations": "calculated", "log10_prefactor_per_second_at_400_C": 13.0, "notes_on_the_results": {"doubts": ["By r²SCAN+rVV10 at 400 °C its H could return within a second, so its rate holds only if that H is carried off."]}}, "log10_rate_of_the_fastest_reaction_per_site_per_second": {"r²SCAN+rVV10": [6.2, 6.2, 6.1], "rev-vdW-DF2": [6.2, 6.1, 6.0], "optB88-vdW": [6.2, 6.0, 5.9], "spread": [0.0, 0.2, 0.2]}}}, "comparison": {"about": "These are calculated steps on ideal slabs, and no forecast of whether or where a film grows, even where the methods agree. A rule that we built on such steps called 22 of 50 published cases of selective deposition rightly (44%), where always saying “no selectivity” gets 25. What follows comes from the same states as the rates above. The precursor's uptake is how often an empty site gains it for at least a second. Where the bound molecule stays that long, every collision is assumed to count, less any that a calculated saddle before that state turns back. Otherwise it's the collisions times the chance of its likeliest reaction that leaves its central atom there. It has a range where a product can fall back or carry that atom off, or where the whole molecule, if it ignored its neighbours, would fill most sites but leaves within a second, as the further step that uses that state up takes a second or no time. Where r²SCAN+rVV10 has a by-product leave within that second, its calculated exit is the further step, and gives no range.", "log10_of_the_precursor's_uptake_on_Mo(110)_over_that_on_chlorinated cristobalite": {"r²SCAN+rVV10": ["15.2 to 16.8", "13.0 to 17.0", "11.5 to 17.0"], "rev-vdW-DF2": ["15.2 to 17.2", "13.0 to 17.3", "11.5 to 17.3"], "optB88-vdW": ["13.6 to 15.0", "11.7 to 15.5", "10.5 to 15.8"], "spread": [2.2, 1.8, 1.5]}, "at_400_C": "By r²SCAN+rVV10, on Mo(110) the precursor is taken up by reacting (MoOCl₄ → MoOCl₃* + Cl*), at about 10^4 s⁻¹. On Mo(110) DFT didn't search for a barrier on the way to that path's start, so the rate may be too high. On chlorinated cristobalite the precursor is taken up by reacting (MoOCl₄ → MoOCl₄(Cl)*, with what it took from the face in brackets), at under 10^-10 s⁻¹, or at about 10^-9 s⁻¹ if the product of another path (Cl* + MoOCl₄ → MoOCl₅*, bound by one of its O in the place of that Cl), which can fall back, is used up at once. Its calculated uptake is at least tenfold faster on Mo(110) by all 3 methods."}, "run_times": {"about": "Measured hours of all the calculations that this pair draws on, most of which other records share. A card is a GPU.", "programs": ["dft", "dft", "PET-MAD-S 1.6.0", "simple-dftd3 1.7"], "r²SCAN+rVV10": {"core_hours": 378.84, "card_hours": 0.03}, "rev-vdW-DF2": {"core_hours": 18.57}, "optB88-vdW": {"core_hours": 19.1}, "HSE06-D3(BJ)": {"core_hours": 14.68}, "ωB97M-V": {"core_hours": 51.54}, "searches, and other runs": {"core_hours": 96.35, "card_hours": 0.06}}}